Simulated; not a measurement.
{"material": "amorphous SiO₂/largely crystalline HfO₂ with an oxide layer of 50% Mo and 50% P", "family": "dipole layers between amorphous silica and largely crystalline hafnia", "design": {"dopant": "Mo", "codopant": "P", "share": 50}, "added_cations_1e14_per_cm2": {"Mo": 3.63, "P": 3.63}, "method": "Learned potentials made this structure. NEP89 quenched the two films, and PET-MAD relaxed them, and then, with every mass set to 25 u, melted the middle of the stack at 5000 K, held it at 3200 K for 4.5 ps, cooled it to 1400 K in 9 ps and then to 100 K, and relaxed it. r²SCAN at 500 eV (PAW, Γ point, dipole correction) then relaxed it for up to 12 steps, towards 0.12 eV/Å. Atoms tagged 0 stayed where the potentials put them, and those tagged 2 moved as one body. The undoped stacks' and crystalline oxides' values were calculated beforehand in the DFT code, with the same PAW files. A threshold shift is the vacuum step of a blank, which is the same stack with a layer of HfO₂, less this stack's. In trials with P alone, no chain of bonds joined the silica to the hafnia in 3 of 16 cells. The shift of such a cell is that of two separate faces with the oxide between them, and not of a bonded gate stack.", "check_against_measurements": "This method missed its check: for six elements, differences between mean shifts were 0.32 V off, where 0.25 was allowed and predicting no change gives 0.44. That supports a large change's direction, and not its size. The other quantities are unchecked. No measured shift was compared for Mo. No measured shift was compared for P.", "limits": "There is no silicon channel, gate metal or fixed charge, and the layer was put at the interface by hand. The potentials have no explicit long-range electrostatics. PET-MAD's energies favour large dipoles more than r²SCAN's do, so it probably exaggerates differences between layers. The slab's free faces can set its gap. The melt's height is fixed by an assumed volume for each oxide, which the added thickness mostly repeats.", "note": "This is one small glass. Its step scatters from glass to glass by 0.6 to 1.2 V, depending on the layer, so only the mean of many is a prediction. A state's shares are as the DFT code divides it among the atoms, and another division would give other shares.", "zero_of_the_shifts": "The blank only adds HfO₂ to HfO₂, which should shift nothing, yet its vacuum step lies 0.26 ± 0.05 V from that of the stack with no layer, for an unknown cause. So the zero of these shifts is unsure by about that much, and those from the blank were mostly more negative than the measured ones.", "threshold_shift_of_all_cells_V": {"mean": -0.335, "standard_error": 0.084, "cells": 124, "mean_from_the_stack_with_no_layer": -0.061}, "r2SCAN": {"vacuum_step_hafnia_less_silica_eV": -1.661, "slab_gap_eV": 2.701, "highest_filled_state_shares": {"O": 0.93, "Si": 0.01, "Hf": 0.01, "P": 0.05, "Mo": 0.0}, "lowest_empty_state_shares": {"O": 0.4, "Si": 0.01, "Hf": 0.04, "P": 0.0, "Mo": 0.55}, "threshold_shift_V": 0.233, "largest_force_left_eV_per_angstrom": 0.822, "dopants": {"Mo": {"effective_coordination_number": 3.9, "oxygen_bond_angstrom": 1.769, "share_of_its_oxygens_on_Si": 0.25, "share_of_its_oxygens_on_Hf": 0.5}, "P": {"effective_coordination_number": 3.87, "oxygen_bond_angstrom": 1.533, "share_of_its_oxygens_on_Si": 0.33, "share_of_its_oxygens_on_Hf": 0.47}}, "Si_O_Si_bridges": 43, "oxygens_on_one_Si": 10, "O_O_bonds": 0}, "structure_from_the_learned_potentials": {"cell_angstrom": [10.5, 10.5, 31.0], "elements": "O Si Si Si O O O Si O O O Si Si O Si O Si Si Si O Si O O Si O O O Si Si O O O O O Si O O Si O O Si O O O O Si O O Si O O O O Si O Si O O O Si Si O O Si O O O O O O O O O O O O O O O Hf O O O Hf O O O Hf O O Hf O Hf O O O O Hf O O O Hf O O Hf O O Hf Hf Hf O O O Hf O Hf O O O O O Hf Hf Hf Hf O O O Hf Hf O O Hf O O O Hf Hf Hf O Hf O O O O O P O O O P O Mo O O O O Mo O O O O Mo O O Mo O P O O O O P O", "tags": "001111000001101110010001101001100011101001111100110101001111100011011110122121111112121212212111211222211221211221212212121221111222122211212221111111111111111111111111111111", "positions_angstrom": [[3.377, 3.662, 6.062], [4.443, 4.417, 7.045], [7.165, 6.578, 9.21], [2.804, 0.155, 15.208], [8.048, 7.161, 12.609], [1.258, 6.604, 12.284], [4.053, 10.207, 8.51], [3.452, 9.07, 7.507], [10.32, 10.194, 5.875], [0.429, 7.787, 7.158], [9.6, 4.135, 7.373], [3.055, 10.328, 12.256], [4.77, 0.311, 9.821], [0.727, 4.237, 5.418], [1.926, 4.42, 15.904], [4.14, 1.762, 9.76], [0.956, 8.011, 11.518], [1.226, 7.245, 8.507], [0.24, 4.218, 8.492], [1.59, 4.879, 14.401], [5.361, 7.169, 6.99], [0.87, 9.965, 8.33], [9.397, 2.346, 5.384], [8.474, 8.247, 11.466], [0.786, 1.365, 10.077], [4.699, 8.564, 6.603], [8.378, 1.764, 10.885], [9.644, 3.925, 5.786], [10.428, 0.563, 9.005], [2.035, 9.125, 11.931], [9.071, 10.314, 9.484], [4.219, 6.012, 6.923], [7.773, 5.666, 8.017], [6.551, 6.678, 5.998], [1.432, 2.285, 11.255], [3.624, 5.799, 13.187], [9.897, 3.833, 9.829], [0.819, 9.331, 6.83], [1.292, 2.953, 16.142], [2.749, 7.837, 8.345], [1.814, 3.294, 6.264], [8.198, 7.552, 10.01], [2.317, 1.272, 12.139], [3.519, 10.262, 13.824], [3.006, 3.425, 18.603], [2.104, 6.21, 13.609], [6.019, 4.172, 6.653], [0.948, 5.666, 8.603], [7.837, 0.313, 10.421], [6.392, 0.379, 9.691], [9.992, 1.498, 7.752], [9.994, 8.577, 11.895], [1.41, 1.772, 5.854], [3.984, 3.306, 10.041], [2.364, 9.515, 6.379], [7.235, 5.285, 6.508], [9.646, 2.085, 14.988], [2.465, 3.447, 10.699], [0.79, 7.77, 9.951], [9.205, 3.14, 11.154], [6.468, 4.581, 11.492], [4.112, 3.984, 8.57], [5.928, 7.349, 8.518], [10.37, 1.303, 6.17], [6.615, 5.494, 10.215], [0.092, 2.878, 12.015], [1.483, 3.366, 7.862], [7.687, 9.663, 11.564], [4.32, 10.199, 11.258], [7.984, 4.023, 11.796], [5.191, 3.641, 11.101], [8.346, 4.826, 5.391], [8.542, 7.515, 19.718], [3.313, 5.357, 23.798], [10.312, 0.106, 23.795], [7.247, 0.48, 19.725], [6.812, 7.885, 23.608], [8.879, 9.239, 21.576], [8.083, 3.728, 20.228], [3.31, 6.467, 21.332], [5.183, 6.378, 22.038], [1.564, 0.916, 22.041], [2.845, 6.321, 19.378], [10.313, 3.883, 25.184], [0.975, 9.114, 21.101], [8.561, 2.59, 25.555], [5.593, 6.306, 19.505], [1.562, 1.22, 24.078], [3.538, 4.272, 16.113], [5.062, 7.842, 25.564], [3.313, 3.882, 25.181], [8.642, 6.152, 21.944], [5.064, 1.219, 24.078], [10.428, 5.826, 20.084], [6.391, 8.687, 20.564], [4.313, 9.879, 18.211], [3.311, 2.631, 23.594], [4.463, 7.794, 18.692], [5.038, 0.332, 21.968], [1.566, 5.03, 25.615], [3.312, 0.104, 23.792], [8.563, 6.475, 24.095], [1.562, 2.589, 25.549], [5.979, 5.469, 12.776], [9.656, 4.264, 21.184], [8.563, 10.286, 25.612], [10.313, 5.359, 23.802], [6.995, 10.336, 21.619], [10.312, 9.139, 25.19], [7.678, 9.043, 18.845], [2.294, 9.449, 16.125], [5.063, 2.588, 25.55], [10.305, 2.635, 23.597], [6.839, 6.767, 20.905], [5.063, 5.029, 25.613], [10.164, 7.575, 21.277], [10.304, 7.886, 23.609], [8.56, 7.843, 25.57], [8.55, 1.204, 21.973], [6.811, 2.633, 23.595], [6.344, 8.173, 17.786], [8.562, 1.223, 24.08], [3.147, 10.136, 21.576], [5.065, 6.471, 24.092], [6.814, 3.882, 25.183], [5.794, 1.316, 17.634], [2.172, 7.424, 14.647], [5.364, 2.87, 20.175], [1.432, 4.943, 19.046], [3.313, 9.138, 25.187], [6.815, 5.358, 23.8], [1.564, 10.285, 25.609], [10.295, 0.262, 21.37], [5.062, 10.285, 25.61], [1.56, 7.843, 25.562], [8.564, 5.031, 25.616], [5.596, 7.854, 15.76], [7.061, 2.474, 18.961], [6.813, 9.137, 25.189], [1.45, 6.58, 22.004], [1.563, 6.472, 24.092], [6.814, 0.105, 23.795], [3.31, 7.883, 23.607], [0.575, 3.408, 20.179], [8.25, 5.014, 14.567], [8.835, 10.109, 17.583], [0.426, 1.799, 15.599], [4.707, 7.208, 11.354], [4.06, 7.311, 16.882], [5.901, 5.745, 15.671], [4.876, 6.618, 12.682], [1.259, 5.228, 17.127], [8.556, 6.641, 14.331], [6.296, 3.858, 17.702], [3.067, 4.277, 21.138], [3.725, 1.019, 16.281], [3.18, 1.146, 20.207], [3.61, 2.887, 20.145], [8.822, 2.098, 17.984], [10.252, 0.578, 19.381], [3.618, 8.407, 20.656], [10.236, 9.401, 15.127], [5.393, 4.158, 16.151], [10.25, 6.816, 14.793], [5.215, 7.616, 13.812], [0.829, 8.288, 15.784], [7.647, 7.668, 15.459], [4.871, 0.256, 17.08], [0.342, 0.961, 17.0], [5.884, 3.08, 14.969], [0.338, 7.888, 17.375], [1.477, 1.007, 14.771], [9.652, 0.827, 17.994], [5.502, 9.893, 15.973]]}, "structure_after_r2SCAN": {"cell_angstrom": [10.5, 10.5, 31.0], "elements": "O Si Si Si O O O Si O O O Si Si O Si O Si Si Si O Si O O Si O O O Si Si O O O O O Si O O Si O O Si O O O O Si O O Si O O O O Si O Si O O O Si Si O O Si O O O O O O O O O O O O O O O Hf O O O Hf O O O Hf O O Hf O Hf O O O O Hf O O O Hf O O Hf O O Hf Hf Hf O O O Hf O Hf O O O O O Hf Hf Hf Hf O O O Hf Hf O O Hf O O O Hf Hf Hf O Hf O O O O O P O O O P O Mo O O O O Mo O O O O Mo O O Mo O P O O O O P O", "tags": "001111000001101110010001101001100011101001111100110101001111100011011110122121111112121212212111211222211221211221212212121221111222122211212221111111111111111111111111111111", "positions_angstrom": [[3.377, 3.662, 6.062], [4.443, 4.417, 7.045], [7.128, 6.54, 9.221], [2.688, 0.022, 15.267], [8.022, 7.203, 12.798], [1.208, 6.595, 12.193], [4.053, 10.207, 8.51], [3.452, 9.07, 7.507], [10.32, 10.194, 5.875], [0.429, 7.787, 7.158], [9.6, 4.135, 7.373], [2.972, 10.344, 12.269], [4.733, 0.31, 9.839], [0.727, 4.237, 5.418], [1.572, 4.105, 15.596], [4.096, 1.758, 9.76], [0.893, 8.025, 11.483], [1.226, 7.245, 8.507], [0.24, 4.218, 8.492], [1.448, 4.699, 14.102], [5.361, 7.169, 6.99], [0.87, 9.965, 8.33], [9.397, 2.346, 5.384], [8.411, 8.21, 11.553], [0.772, 1.356, 10.094], [4.699, 8.564, 6.603], [8.341, 1.747, 10.924], [9.644, 3.925, 5.786], [10.428, 0.563, 9.005], [1.958, 9.139, 11.926], [9.063, 10.324, 9.503], [4.219, 6.012, 6.923], [7.773, 5.666, 8.017], [6.551, 6.678, 5.998], [1.384, 2.298, 11.268], [3.559, 5.719, 13.089], [9.883, 3.811, 9.82], [0.819, 9.331, 6.83], [0.401, 2.97, 15.784], [2.749, 7.837, 8.345], [1.814, 3.294, 6.264], [8.133, 7.452, 10.132], [2.241, 1.296, 12.198], [3.375, 10.23, 13.852], [2.926, 3.965, 18.586], [2.021, 6.074, 13.477], [6.019, 4.172, 6.653], [0.948, 5.666, 8.603], [7.818, 0.291, 10.445], [6.358, 0.374, 9.742], [9.992, 1.498, 7.752], [9.942, 8.547, 11.924], [1.41, 1.772, 5.854], [3.938, 3.302, 10.032], [2.364, 9.515, 6.379], [7.235, 5.285, 6.508], [9.27, 1.188, 15.0], [2.416, 3.448, 10.694], [0.737, 7.809, 9.919], [9.163, 3.133, 11.134], [6.402, 4.56, 11.459], [4.112, 3.984, 8.57], [5.928, 7.349, 8.518], [10.37, 1.303, 6.17], [6.484, 5.437, 10.154], [0.035, 2.882, 12.023], [1.483, 3.366, 7.862], [7.65, 9.636, 11.583], [4.243, 10.227, 11.281], [7.936, 4.041, 11.737], [5.112, 3.621, 11.136], [8.346, 4.826, 5.391], [8.117, 7.682, 19.898], [2.954, 5.28, 23.937], [9.953, 0.029, 23.934], [7.011, 0.596, 19.846], [6.453, 7.807, 23.747], [8.437, 9.269, 21.84], [7.974, 3.714, 19.924], [2.893, 6.702, 21.553], [4.779, 6.499, 22.188], [1.212, 0.871, 22.147], [2.586, 6.545, 19.566], [9.954, 3.806, 25.323], [0.428, 9.127, 20.962], [8.202, 2.512, 25.694], [5.413, 6.364, 19.712], [1.204, 1.143, 24.217], [3.094, 3.522, 15.758], [4.703, 7.765, 25.702], [2.954, 3.805, 25.32], [8.299, 6.096, 21.989], [4.705, 1.142, 24.217], [10.068, 6.13, 19.915], [5.975, 8.85, 20.64], [4.023, 9.798, 18.292], [2.952, 2.554, 23.733], [4.206, 7.783, 18.876], [4.732, 0.574, 22.077], [1.208, 4.952, 25.754], [2.954, 0.027, 23.931], [8.204, 6.398, 24.234], [1.203, 2.512, 25.688], [5.949, 5.476, 12.748], [9.462, 4.476, 20.853], [8.204, 10.209, 25.751], [9.954, 5.282, 23.941], [6.667, 10.458, 21.729], [9.953, 9.062, 25.329], [7.279, 9.147, 18.935], [2.231, 9.232, 16.127], [4.704, 2.511, 25.689], [9.946, 2.557, 23.736], [6.492, 6.941, 21.179], [4.704, 4.951, 25.752], [9.744, 7.634, 21.375], [9.945, 7.809, 23.748], [8.201, 7.766, 25.709], [8.209, 1.244, 22.111], [6.452, 2.555, 23.734], [6.072, 8.111, 17.85], [8.203, 1.145, 24.219], [2.914, 10.478, 21.528], [4.706, 6.394, 24.23], [6.455, 3.804, 25.322], [5.852, 0.831, 17.588], [2.037, 7.209, 14.622], [5.18, 3.006, 20.043], [1.158, 5.46, 18.717], [2.954, 9.06, 25.326], [6.456, 5.28, 23.939], [1.205, 10.207, 25.748], [9.922, 0.269, 21.494], [4.703, 10.207, 25.749], [1.201, 7.766, 25.701], [8.206, 4.953, 25.755], [5.328, 7.522, 15.92], [6.82, 2.425, 18.855], [6.454, 9.06, 25.328], [1.003, 6.523, 22.108], [1.204, 6.395, 24.231], [6.455, 0.027, 23.934], [2.952, 7.805, 23.746], [0.504, 3.858, 19.856], [8.068, 4.84, 14.441], [8.862, 9.96, 17.984], [0.054, 1.472, 15.609], [4.691, 7.284, 11.412], [3.812, 7.093, 17.114], [5.331, 5.42, 15.538], [4.821, 6.602, 12.7], [1.244, 5.129, 16.777], [8.42, 6.486, 14.462], [5.818, 3.428, 17.403], [3.033, 4.467, 21.266], [3.616, 0.891, 16.354], [2.859, 1.509, 20.215], [3.426, 3.242, 20.082], [8.554, 1.956, 17.876], [10.043, 0.927, 19.587], [3.257, 8.627, 20.851], [10.163, 9.015, 15.625], [4.948, 3.754, 15.852], [10.104, 6.563, 15.018], [5.083, 7.513, 13.916], [0.883, 7.918, 15.988], [7.382, 7.26, 15.684], [4.703, -0.001, 17.104], [0.21, 0.942, 17.156], [5.603, 2.791, 14.664], [0.635, 7.37, 17.652], [1.342, 0.883, 14.958], [9.507, 0.828, 18.164], [5.096, 9.553, 15.968]]}, "run_times": ["melt and quench of 2 cells with the learned potential PET-MAD, 64 runs (174 atoms): 2,265 to 5,448 s each on 4 vCPUs (AMD EPYC, Intel Xeon).", "r²SCAN relaxation, 127 runs (174 atoms): 117 to 1,138 s each on 16 vCPUs (AMD EPYC, Intel Xeon).", "HSE06 single point, 4 runs (174 atoms): 547 to 857 s each on 16 vCPUs (AMD EPYC)."]}